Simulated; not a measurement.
{"formula": "Ca3V2O8", "space_group": "R-3m", "property": "Bader charges", "method": {"name": "r²SCAN, with Bader's analysis of the density", "program": "our DFT code", "known_error": "In our tests on over 100 crystals, our DFT code's and VASP's mean charges of an element differed by 0.01 e in the median, and by about 0.3 e at most, in perchlorates, where our DFT code's match a calculation with all the electrons."}, "notes": ["Sites are numbered by element in the order of the structure's list, and are given only where an element's atoms differ by 0.05 e or more.", "A Bader charge is not an oxidation state: in a salt it's usually smaller, and in an alloy it also counts how the atoms share the space.", "Our own script averages the atoms' charges, and gives any maximum of the density on a bond between two like atoms of a non-metal or metalloid to those atoms.", "The remaining notes are on the crystal's structure and ground state.", "In our tests on thirteen oxides of pentavalent V, the gap in r²SCAN was from 13% narrower than the measured one to 30% wider, and more often wider."], "structure": {"cell": {"a": 5.523, "c": 18.821}, "sites": [["Ca", "3a", 0, 0, 0], ["Ca", "6c", 0, 0, 0.1962], ["V", "6c", 0, 0, 0.4038], ["O", "6c", 0, 0, 0.3145], ["O", "18h", 0.1642, 0.8358, 0.1005]], "relaxed_in": "r²SCAN", "starting_structure": "a calculated one from the Materials Project"}, "values": {"mean_charges_e": {"Ca": 1.65, "V": 2.25, "O": -1.18}, "charges_of_unlike_sites_e": {"O1": -1.14, "O2": -1.19}, "mean_basin_volumes_Å3": {"Ca": 12.1, "V": 7.1, "O": 14.4}}, "ground_state": {"method": "r²SCAN", "program": "our DFT code", "energy_above_hull_meV_per_atom": 2, "magnetic_order": "none"}, "run_times": {"this_property": ["Our DFT code, r²SCAN single point with Bader charges (13 atoms, 245 k-points): 11 s on 4 vCPUs (AMD EPYC)."]}}